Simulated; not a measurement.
{"formula": "CsKMoF6", "space_group": "P-31c", "property": "orbital make-up of the electronic states", "method": {"name": "r²SCAN+U (U = 2.7 eV on Mo), with Löwdin's projections of the states", "program": "our DFT code", "known_error": "In our tests on eleven compounds of Cr to Ni, VASP's U, which acts on other orbitals than our DFT code's, gave the d states 1 to 9 points more of the valence edge, in one made the lowest empty state another band's, and moved the d states' centre up by up to 0.4 eV and the anion's p down by up to 0.6 in the five where those were compared, while another choice of orbitals often changes a share by 10 to 60% of itself."}, "notes": ["Our DFT code projects the states on free atoms' orbitals, made orthogonal by Löwdin's method, and our own script averages over energy, so counts and shares are approximate.", "A shell's centre is the mean energy of the middle 80% of its filled states, over all its element's atoms, and its marks are the means around their 10% and 90% points. Its count includes its share of the bonds, so a formally empty shell has one too.", "What a shell has below the lowest energy that is counted, as in the 2s bands of N, O and F, is left out, so its count can be short.", "Energies are from the valence-band top, and states are counted down to −12 eV, or −17 for Cs 5p and K 3p. A shell may have gaps between its marks, so its centre is a mean and needn't be a level. Weight in a distant band can pull a mark far out, and the centre too.", "The U lowers the filled states of the shell that it acts on and raises the empty ones, so these figures depend on its size.", "The shares of the highest filled and the lowest empty state are means over any states that are degenerate with them. Those within 0.3 eV can differ, since a flatter band nearby can outweigh that state.", "The rest of the states lies in shells that aren't named, such as most elements' outer s, or in no orbital, as between the atoms. Most metals' empty p shells aren't projected on, so their neighbours' counts and shares take in part of that weight.", "The empty d shell of Cs isn't projected on, so the other atoms' shares take in part of that weight.", "These states are calculated without spin–orbit coupling, which would split Cs 5p.", "The remaining notes are on the crystal's structure and ground state.", "The gap in r²SCAN+U may be too narrow, but a U on Mo or W can also open a gap in a crystal that is really a metal.", "r²SCAN+U can choose the wrong magnetic order, or give one to a crystal that really has none."], "caution": "The crystal's structure or ground state is in some doubt; see the notes after the results.", "structure": {"cell": {"a": 6.356, "c": 11.665}, "sites": [["Cs", "2b", 0, 0, 0], ["K", "2c", "1/3", "2/3", 0.25], ["Mo", "2d", "2/3", "1/3", 0.25], ["F", "12i", 0.0777, 0.4163, 0.6525]], "relaxed_in": "r²SCAN+U (U = 2.7 eV on Mo)", "starting_structure": "a calculated one from the Alexandria database"}, "values": {"filled_shells": {"Cs 5p": {"electrons_per_atom": 6.0, "centre_eV": -6.85, "lower_mark_eV": -7.0, "upper_mark_eV": -5.5}, "K 3p": {"electrons_per_atom": 6.0, "centre_eV": -12.09, "lower_mark_eV": -12.1, "upper_mark_eV": -12.1}, "Mo 4d": {"electrons_per_atom": 3.4, "centre_eV": -3.79, "lower_mark_eV": -6.0, "upper_mark_eV": 0.0}, "F 2p": {"electrons_per_atom": 5.6, "centre_eV": -4.04, "lower_mark_eV": -5.6, "upper_mark_eV": -3.2}}, "shares_within_0.3_eV_of_the_valence_band_top_percent": {"Mo 4d": 58, "F 2p": 39, "the rest": 4}, "shares_within_0.3_eV_of_the_conduction_band_bottom_percent": {"Mo 4d": 75, "F 2p": 21, "the rest": 5}, "shares_of_the_highest_filled_state_percent": {"Mo 4d": 57, "F 2p": 39, "the rest": 3}, "shares_of_the_lowest_empty_state_percent": {"Mo 4d": 73, "F 2p": 20, "the rest": 7}, "other_spins_edge_below_the_valence_band_top_eV": 2.98, "other_spins_edge_above_the_conduction_band_bottom_eV": 1.08, "top_and_bottom_have_opposite_spins": false}, "ground_state": {"method": "r²SCAN+U", "program": "our DFT code", "energy_above_hull_meV_per_atom": 40, "magnetic_order": "ferromagnetic", "kind_of_order_is_decided_in_this_method": false}, "notes_on_the_results": {"notes": ["The highest energy at which Cs 5p holds most of the states is −6.80 eV, and the next band begins 0.75 eV above that. The highest energy at which K 3p holds most of the states is −12.05 eV, and the next band begins 5.00 eV above that.", "The remaining notes are on the crystal's structure and ground state.", "The magnetic order is undecided, since the lowest states are too close to rank with confidence.", "The electrons with a U may settle in several states, and this is the lowest that a search found in this cell."]}, "run_times": {"this_property": ["Our DFT code, r²SCAN+U single point with density of states (18 atoms, 75 k-points, 500-point k-mesh for the density of states, spin-polarised): 25 s on 16 vCPUs (AMD EPYC)."]}}